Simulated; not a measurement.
{"formula": "Ba2ZrSe2S2", "space_group": "I4/mmm", "property": "Seebeck coefficient against doping and temperature", "of": {"carriers": "holes"}, "method": {"name": "Boltzmann equation at a constant relaxation time, on HSE06's bands with spin–orbit coupling, as our own script fitted them to its levels and r²SCAN's", "program": "The DFT code and BoltzTraP2 26.3.1", "known_error": "In our tests on 16 doped crystals with gaps under 1 eV in r²SCAN, it missed 66 measured coefficients by 20 μV/K in the median, and nine in ten by under 70. Our checks add no k-points between the lines that a note describes, so a value can occasionally be off by several times what they show, above all where many bands cross near an edge, as in a supercell."}, "notes": ["Each mass is that of one parabolic band with as many holes and the same conductivity or Seebeck coefficient. Those are of the holes alone, and count the undoped crystal's own among them.", "The values without an axis are for grains of all orientations side by side.", "While one sign of carrier conducts, the coefficient depends on how the relaxation time changes with energy, and not on its length. The second set of values has scattering in proportion to the density of states, which in doped crystals missed measurements by more, nearly always falling short, and sometimes had the wrong sign.", "The highest power factor is sought among the dopings of 10¹⁷ to 10²¹ per cm³ that give the coefficient the carriers' own sign, and leave the Fermi level within 0.5 eV of the gap.", "Doping only moves the Fermi level in the static crystal's bands, which is crude at 10²¹ per cm³. Phonon drag and polarons are left out, and whether the crystal can be so doped or so heated isn't calculated."], "caution": "Some of these results are doubtful; see the notes after them.", "values": {"net_doping_per_cm3": [1e+18, 1e+19, 1e+20, 1e+21], "seebeck_coefficient_microvolt_per_K": {"300 K": [494, 305, 170, 74], "600 K": [664, 467, 282, 126], "900 K": [540, 535, 343, 163]}, "seebeck_coefficient_with_scattering_by_density_of_states_microvolt_per_K": {"300 K": [391, 199, 49, 18], "600 K": [524, 328, 147, 36], "900 K": [-6, 403, 223, 70]}, "seebeck_coefficient_by_axis_microvolt_per_K": {"a": {"300 K": [513, 326, 193, 82], "600 K": [689, 492, 305, 142], "900 K": [394, 554, 363, 179]}, "c": {"300 K": [484, 294, 156, 67], "600 K": [645, 448, 264, 110], "900 K": [713, 518, 324, 145]}}, "conductivity_over_relaxation_time_1e18_per_ohm_m_s": {"300 K": [0.04, 0.39, 3.4, 27], "600 K": [0.029, 0.29, 2.8, 22], "900 K": [0.026, 0.22, 2.1, 18]}, "conductivity_over_relaxation_time_by_axis_1e18_per_ohm_m_s": {"a": {"300 K": [0.021, 0.21, 2.0, 19], "600 K": [0.019, 0.19, 1.9, 16], "900 K": [0.021, 0.16, 1.5, 14]}, "c": {"300 K": [0.078, 0.76, 6.3, 43], "600 K": [0.051, 0.5, 4.7, 33], "900 K": [0.035, 0.34, 3.3, 26]}}, "undoped_seebeck_coefficient_microvolt_per_K": {"600 K": -485, "900 K": -380}, "undoped_seebeck_coefficient_with_scattering_by_density_of_states_microvolt_per_K": {"600 K": -805, "900 K": -614}, "undoped_seebeck_coefficient_by_axis_microvolt_per_K": {"a": {"600 K": -744, "900 K": -521}, "c": {"600 K": 1141, "900 K": 859}}, "undoped_conductivity_over_relaxation_time_1e18_per_ohm_m_s": {"600 K": 0.00039, "900 K": 0.021}, "undoped_conductivity_over_relaxation_time_by_axis_1e18_per_ohm_m_s": {"a": {"600 K": 0.0005, "900 K": 0.029}, "c": {"600 K": 0.00016, "900 K": 0.0065}}, "undoped_carriers_of_each_sign_per_cm3": {"600 K": 3100000000000000.0, "900 K": 1.9e+17}, "fermi_level_below_the_valence_band_top_eV": {"300 K": [-0.07, -0.01, 0.07, 0.2], "600 K": [-0.24, -0.12, 0.01, 0.17], "900 K": [-0.44, -0.26, -0.08, 0.12]}, "conductivity_mass_in_electron_masses": {"300 K": [0.7, 0.72, 0.82, 1.0], "600 K": [0.96, 0.96, 1.0, 1.3], "900 K": [1.3, 1.3, 1.3, 1.6]}, "seebeck_mass_in_electron_masses": {"300 K": [1.0, 1.1, 1.6, 2.6], "600 K": [1.9, 1.9, 2.0, 2.4], "900 K": [2.2, 2.2, 2.2, 2.3]}, "highest_power_factor_over_relaxation_time_1e10_W_per_m_K2_s": {"300 K": 16, "600 K": 37, "900 K": 47}, "doping_at_that_power_factor_per_cm3": {"300 K": 5e+20, "600 K": 7e+20, "900 K": 9e+20}, "seebeck_coefficient_at_that_power_factor_microvolt_per_K": {"300 K": 103, "600 K": 153, "900 K": 174}, "gap_of_these_bands_eV": 1.03}, "structure": {"cell": {"a": 4.973, "c": 16.377}, "sites": [["Ba", "4e", 0, 0, 0.3614], ["Zr", "2a", 0, 0, 0], ["Se", "4e", 0, 0, 0.1654], ["S", "4c", 0, 0.5, 0]], "relaxed_in": "r²SCAN+rVV10", "starting_structure": "a calculated one, made by putting other elements into a structure from the Materials Project or the Crystallography Open Database and relaxing it with the learned potential PET-OMat"}, "ground_state": {"method": "r²SCAN+rVV10", "program": "dft", "energy_above_hull_meV_per_atom": 0, "magnetic_order": "none"}, "notes_on_the_results": {"notes": ["The bands are r²SCAN's, corrected by a fit to HSE06's own levels at 42 k-points. Near the edges the fit misses a point that is left out of it by about 1 meV, on average.", "The bands have a gap of 1.03 eV, against a gap of 0.65 eV in r²SCAN with spin–orbit coupling.", "Within 0.3 eV of their top, the valence bands have maxima at Γ (one valley), at Γ (one valley, 0.09 eV lower), at the zone-boundary point k = (0.5, 0.5, 0) (2 valleys, 0.10 eV lower) and at a point near k = (0.29, 0, 1) (4 valleys, 0.25 eV lower). Here k is in the reciprocal axes of the conventional cell. Valleys with a barrier of under 15 meV between them count as one. Where two bands cross, the interpolation can make the crossing look like a valley.", "The sums count the calculated bands' states within 1.2 eV of the band edges, with BoltzTraP2's limit on the Fermi function's argument (fd._FD_XMAX) set to 60. For the second set, our script finds the mean squared velocity at each energy in bins of 0.005 meV, on up to eight randomly shifted k-meshes.", "BoltzTraP2 interpolated the bands from 329 k-points that symmetry leaves distinct, and misses further points near the edges by about 1 meV. The crystal's lattice planes lie up to 8.2 Å apart, so each k-point near a band edge was put on a line of 12 across the zone, at right angles to those planes. As a check, the sums were repeated with lines of half as many, and with a Fourier series that is smoother from one line to the next, each time with other random shifts. That changes the given tables of Seebeck coefficients and conductivities by 4% or less, with a coefficient's size taken as at least 86 μV/K and at most 500.", "The undoped crystal's own electrons and holes change the coefficient by 10 μV/K or more up to 10¹⁸ per cm³ at 900 K, and the second set's often at heavier doping and lower temperature too. Those values hang on the gap, and on giving electrons and holes the same relaxation time.", "The undoped values hang on the gap, and the coefficient above all on the assumption that electrons and holes have the same relaxation time. At 600 K they hold only for a perfect crystal, since a real one's defects can outnumber so few carriers. At 300 K so few carriers cross the gap that they aren't given.", "The remaining notes are on the crystal's structure and ground state.", "At its size, the gap in r²SCAN+rVV10 is typically 20 to 40% too narrow, by our tests, and can be under half the real one."]}, "run_times": {"this_property": ["r²SCAN single point, 2 runs (7 atoms): 5 s (75 k-points) and 6 s (243 k-points) on 4 vCPUs (AMD EPYC).", "r²SCAN single point with band energies, 2 runs (7 atoms, 147 k-points): 5 s (bands at 7 k-points) and 9 s (bands at 65 k-points) on 4 vCPUs (AMD EPYC).", "r²SCAN+SOC single point with band energies, 3 runs (7 atoms, 100 k-points): from 9 s (bands at 30 k-points) to 22 s (bands at 104 k-points) on 16 vCPUs (AMD EPYC), summing to 46 s.", "r²SCAN+SOC single point with band energies (7 atoms, 100 k-points, bands at 8 k-points): 19 s on 4 vCPUs (AMD EPYC).", "Gaussian-process model of a hybrid's correction to the bands, 3 runs: 1 to 2 s each on 4 vCPUs (AMD EPYC), summing to 4 s.", "HSE06+SOC single point with band energies, 2 runs (7 atoms, 32 k-points, light settings): 70 s (bands at 15 k-points) and 79 s (bands at 19 k-points) on 16 vCPUs (AMD EPYC).", "r²SCAN+SOC single point with band energies (7 atoms, 100 k-points, bands at 177 k-points): 19 s on 16 vCPUs (Intel Xeon).", "BoltzTraP2, band interpolation and Boltzmann transport, 3 runs (7 atoms, 7 bands): from 7 s (209 irreducible k-points) to 10 s (329 irreducible k-points) on 4 vCPUs (AMD EPYC), summing to 24 s.", "BoltzTraP2, band interpolation and search for valleys (7 atoms, 7 bands, 158 irreducible k-points): 3 s on 4 vCPUs (AMD EPYC).", "Together these used 62 vCPU-minutes."]}}